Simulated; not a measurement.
{"formula": "Ti4AlC2", "space_group": "Cmcm", "property": "electric field gradients and quadrupole couplings", "method": {"name": "r²SCAN", "program": "dft", "known_error": "In our tests on 74 crystals, none a known magnet or with a U, 83 quadrupole couplings lay typically 10% from the measured ones, but small ones can be far off, and in four salts with nearly degenerate d orbitals Fe's Mössbauer splittings were mostly 1.6 to 3 times too large."}, "notes": ["The gradients are for atoms at rest. Vzz is the tensor's principal value of largest size. A coupling is the size of eQVzz/h, for the isotope's tabulated quadrupole moment Q (Stone, IAEA, INDC(NDS)-0833, 2021). A site's number counts its element's sites in the structure's order.", "The gradients are those of the magnetic state, whose order, uneven filling of the orbitals or slight distortion can give a site a gradient or an asymmetry that the structure's symmetry forbids. Where it makes a site's atoms differ, the largest is given. An NQR line leaves out the hyperfine field of that order, which would split it."], "caution": "Some of these results are doubtful; see the notes after them.", "values": {"sites": {"Ti1": {"Vzz_1e21_V_per_m2": 6.72, "asymmetry": 0.19, "isotope": "49Ti", "quadrupole_coupling_size_MHz": 40.1, "highest_NQR_line_MHz": 8.57}, "Ti2": {"Vzz_1e21_V_per_m2": 5.42, "asymmetry": 0.79, "isotope": "49Ti", "quadrupole_coupling_size_MHz": 32.4, "highest_NQR_line_MHz": 6.47}, "Ti3": {"Vzz_1e21_V_per_m2": 2.32, "asymmetry": 0.15, "isotope": "49Ti", "quadrupole_coupling_size_MHz": 13.9, "highest_NQR_line_MHz": 2.96}, "Al": {"Vzz_1e21_V_per_m2": 1.3, "asymmetry": 0.28, "Vzz_axis": "along a", "isotope": "27Al", "quadrupole_coupling_size_MHz": 4.61, "highest_NQR_line_MHz": 1.36}, "C": {"Vzz_1e21_V_per_m2": 0.4, "asymmetry": 0.34}}}, "structure": {"cell": {"a": 3.155, "b": 10.538, "c": 11.121}, "sites": [["Ti", "4a", 0, 0, 0], ["Ti", "4c", 0, 0.4117, 0.25], ["Ti", "8f", 0, 0.2581, 0.6024], ["Al", "4c", 0, 0.1104, 0.25], ["C", "8f", 0, 0.3651, 0.0591]], "relaxed_in": "r²SCAN", "starting_structure": "a calculated one from the Alexandria database"}, "ground_state": {"method": "r²SCAN", "program": "dft", "energy_above_hull_meV_per_atom": 75, "magnetic_order": "antiferromagnetic"}, "notes_on_the_results": {"notes": ["By Löwdin's projections, Al's p orbital along the axis of Vzz holds 0.81 electrons, and the two across it 0.94 each on average. These counts move charge from anions to cations, so they compare only between sites with like neighbours, and to about 0.03 electron. In our tests an imbalance of under 0.2 electron followed the gradient poorly.", "At Ti1, Ti2, Ti3 and C, a coarser mesh of k-points may change the gradient by up to a quarter, or by 0.04 × 10²¹ V/m² where it is small.", "The remaining notes are on the crystal's structure and ground state.", "Only some starts reach its moments, and DFT often gives such a metal moments that the real one lacks, so this one's may not be real."]}, "run_times": {"this_property": ["r²SCAN single point with electric field gradients, 2 runs (28 atoms, spin-polarised): 55 s (140 k-points) and 87 s (288 k-points) on 16 vCPUs (AMD EPYC).", "r²SCAN single point (28 atoms, 288 k-points, spin-polarised): 1.9 min on 16 vCPUs (AMD EPYC).", "Together these used 68 vCPU-minutes."]}}